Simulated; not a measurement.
{"formula": "Sc2AlGe2", "space_group": "C2/m", "property": "relaxed structure and formation energy", "method": {"name": "r²SCAN", "program": "dft", "known_error": "On alloys and other crystals with few anions or none in our tests, it missed measured formation enthalpies by 0.05 eV per atom and volumes by 1.5% on average. Its competing phases and elements may have used any of our builds. Put on one zero, their energies agreed within 0.13 meV per atom in nine of ten, but about one magnetic run in fifty ended in another state."}, "notes": ["A learned potential took the relaxation's first steps, and DFT finished it. No distortion of lower symmetry was looked for, except any that an order of spins or orbitals brings, so the crystal may be unstable against one.", "The hull is built from a list of measured and predicted phases of these elements, in the same method. Most of those were relaxed by a learned potential and then loosely by DFT, which in a few left the potential's cell as it was.", "In our tests the cohesive energies of 22 transition metals missed by 0.4 eV per atom on average, and a compound carries its elements' errors in proportion.", "The states at the Fermi level are averaged over about 0.1 eV.", "A label such as Sc1 counts that element's sites, in the structure's order.", "The formation energy is relative to hcp Sc (ferromagnetic in r²SCAN, unlike the real metal; the moments lower that metal by about 40 meV per Sc atom), fcc Al and diamond Ge."], "caution": "Some of these results are doubtful; see the notes after them.", "values": {"formation_energy_eV_per_atom": -0.684, "energy_above_hull_meV_per_atom": 58, "cohesive_energy_eV_per_atom": 4.56, "band_gap_eV": 0.0, "states_at_fermi_level_per_eV_per_atom": 0.33, "unenhanced_sommerfeld_coefficient_mJ_per_K2_per_mol_of_atoms": 0.78, "density_g_per_cm3": 4.73, "volume_Å3_per_atom": 18.42, "magnetic_order": "none", "dimensions_of_bonding": 3, "is_polar": false, "nearest_neighbours_Å": {"Al–Ge": 2.5, "Ge–Ge": 2.55, "Sc–Ge": 2.8}, "neighbours": {"Sc1": "6 Ge (2 at 2.82, 2 at 2.88 and 2 at 2.99 Å), 3 Al (1 at 2.99 and 2 at 3.01 Å) and 4 Sc (1 at 3.34, 1 at 3.50 and 2 at 3.60 Å) [1 more Al at 3.48 Å]", "Sc2": "6 Ge at 2.80 to 3.11 Å, 2 Al at 2.92 Å and 6 Sc at 3.48 to 3.60 Å", "Al": "4 Ge (2 at 2.50, 1 at 2.57 and 1 at 2.64 Å) and 5 Sc (2 at 2.92, 1 at 2.99 and 2 at 3.01 Å)", "Ge1": "3 Al (2 at 2.50 and 1 at 2.64 Å), 1 Ge at 2.65 Å and 5 Sc (2 at 2.88, 1 at 2.91 and 2 at 2.99 Å)", "Ge2": "1 Ge at 2.55 Å, 1 Al at 2.57 Å and 7 Sc at 2.80 to 3.11 Å"}, "shortest_distances_of_other_pairs_Å": {"Al–Al": 3.6}, "lowest_mixture_of_other_formulas": [{"formula": "ScAlGe", "space_group": "Cmcm", "share_of_atoms": 0.6, "formation_energy_eV_per_atom": -0.639, "structure_is_from": "the Materials Project"}, {"formula": "ScGe", "space_group": "Cmcm", "share_of_atoms": 0.4, "formation_energy_eV_per_atom": -0.895, "structure_is_from": "the Materials Project"}], "energy_above_that_mixture_meV_per_atom": 58}, "structure": {"cell": {"a": 10.433, "b": 4.046, "c": 9.654, "beta": 115.33}, "sites": [["Sc", "4i", 0.0107, 0, 0.1774], ["Sc", "4i", 0.1836, 0, 0.6038], ["Al", "4i", 0.2934, 0, 0.1682], ["Ge", "4i", 0.3596, 0, 0.9334], ["Ge", "4i", 0.4583, 0, 0.6064]], "relaxed_in": "r²SCAN", "before_relaxation": {"source": "a calculated one from the Alexandria database", "space_group": "C2/m", "cell": {"a": 10.474, "b": 4.063, "c": 9.684, "beta": 114.98}, "sites": [["Sc", "4i", 0.0103, 0, 0.1769], ["Sc", "4i", 0.183, 0, 0.6033], ["Al", "4i", 0.2944, 0, 0.1707], ["Ge", "4i", 0.3601, 0, 0.9339], ["Ge", "4i", 0.4567, 0, 0.6065]]}}, "notes_on_the_results": {"notes": ["Another structure of this formula, one built by analogy with a form of Sc₂AlSi₂, in space group P4/mbm, lies 46 meV per atom below the crystal. That structure has a formation energy of −0.729 eV per atom and 18.2 Å³ per atom, and is listed with 10 atoms in its primitive cell. On its own mesh of k-points, that structure's gap is zero in r²SCAN.", "No lower state came from starting with parallel spins."]}, "run_times": {"relaxation_and_ground_state": ["The learned potential PET-MAD, first guess at the structure, which DFT may not use (10 atoms): 10 s on 4 vCPUs (AMD EPYC).", "r²SCAN single point, 2 runs (10 atoms): 6 s (200 k-points, light settings) and 16 s (64 k-points, spin-polarised) on 4 vCPUs.", "r²SCAN single point, 3 runs (10 atoms): from 7 s to 9 s (both of those: 200 k-points, spin-polarised, light settings) on 16 vCPUs, summing to 23 s.", "r²SCAN relaxation (10 atoms, 240 k-points, 6 steps): 22 s on 16 vCPUs (Intel Xeon).", "r²SCAN single point with band energies (10 atoms, 240 k-points, bands at 314 k-points): 22 s on 16 vCPUs (Intel Xeon).", "Together these used 20 vCPU-minutes."]}}